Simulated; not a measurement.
{"formula": "MnTa2O6", "space_group": "P4_2/mnm", "property": "shifts of the vibrations at Γ with pressure", "method": {"name": "harmonic modes at Γ, from force constants by displacements in r²SCAN+U, in cells with 2% less and more volume, with the shape and atoms relaxed, in the same magnetic order", "program": "The DFT code, with our own scripts for the modes and their slopes", "known_error": "We haven't tested a magnet's slopes against measurement, but in 14 insulators without moments, half of 62 measured slopes, all under 10 cm⁻¹ per GPa, were met within 0.4."}, "notes": ["A Grüneisen parameter is −d ln ν/d ln V, and a slope is that times the frequency over the bulk modulus, both at zero pressure and 0 K.", "Under 50 cm⁻¹ neither a Grüneisen parameter nor a slope counts as a value, since a small error in the forces can change them much.", "In our tests, two codes' Grüneisen parameters differed by up to 0.15 for lines above 170 cm⁻¹, and mostly by up to 0.4 for those from 90 to 150, and none under 90 was compared. For a line near 90 cm⁻¹ that pressure softens fast, they were −5.9 and −4.4.", "Polar modes are taken at their transverse frequencies.", "The magnetic order lowers the symmetry, and so splits some lines. Their means are given.", "The values leave out spin–orbit coupling.", "The remaining notes are on the crystal's structure and ground state.", "In our tests on oxides of divalent Mn or Ni, the gap in r²SCAN with a U was mostly too narrow, by up to 1.8 eV.", "r²SCAN+U can choose the wrong magnetic order, or give one to a crystal that really has none."], "structure": {"cell": {"a": 4.78, "c": 9.317}, "sites": [["Mn", "2a", 0, 0, 0], ["Ta", "4e", 0, 0, 0.3324], ["O", "4f", 0.3151, 0.3151, 0], ["O", "8j", 0.293, 0.293, 0.3182]], "relaxed_in": "r²SCAN+U (U = 1.7 eV on Mn)", "starting_structure": "a calculated one from the Materials Project"}, "values": {"highest_mode_slope_cm-1_per_GPa": 4.4, "highest_mode_gruneisen_parameter": 0.97, "least_gruneisen_parameter_of_modes_from_50_cm-1": -5.8, "modes": [{"frequency_cm-1": 37, "symmetry": "Eg", "allowed_in": "Raman", "gruneisen_parameter": null, "slope_cm-1_per_GPa": null, "kinetic_energy_and_motion": "Ta 99%"}, {"frequency_cm-1": 110, "symmetry": "Eu", "allowed_in": "infrared", "gruneisen_parameter": 1.1, "slope_cm-1_per_GPa": 0.7, "kinetic_energy_and_motion": "Mn 69%, Ta 27%"}, {"frequency_cm-1": 113, "symmetry": "B1u", "allowed_in": "neither Raman nor infrared", "gruneisen_parameter": 0.3, "slope_cm-1_per_GPa": 0.2, "kinetic_energy_and_motion": "Ta 74%, Mn 22%"}, {"frequency_cm-1": 128, "symmetry": "B1g", "allowed_in": "Raman", "gruneisen_parameter": -5.8, "slope_cm-1_per_GPa": -3.9, "kinetic_energy_and_motion": "O 100%"}, {"frequency_cm-1": 172, "symmetry": "Eg", "allowed_in": "Raman", "gruneisen_parameter": 0.48, "slope_cm-1_per_GPa": 0.4, "kinetic_energy_and_motion": "Ta 55%, O 45%"}, {"frequency_cm-1": 185, "symmetry": "A1u", "allowed_in": "neither Raman nor infrared", "gruneisen_parameter": -2.02, "slope_cm-1_per_GPa": -1.9, "kinetic_energy_and_motion": "O 100%"}, {"frequency_cm-1": 187, "symmetry": "Eu", "allowed_in": "infrared", "gruneisen_parameter": 2.33, "slope_cm-1_per_GPa": 2.2, "kinetic_energy_and_motion": "Mn 68%, O 17%, Ta 15%"}, {"frequency_cm-1": 205, "symmetry": "B2g", "allowed_in": "Raman", "gruneisen_parameter": 1.16, "slope_cm-1_per_GPa": 1.2, "kinetic_energy_and_motion": "Ta 85%"}, {"frequency_cm-1": 206, "symmetry": "Eu", "allowed_in": "infrared", "gruneisen_parameter": 1.31, "slope_cm-1_per_GPa": 1.4, "kinetic_energy_and_motion": "O 70%, Ta 25%"}, {"frequency_cm-1": 212, "symmetry": "A2g", "allowed_in": "neither Raman nor infrared", "gruneisen_parameter": -1.02, "slope_cm-1_per_GPa": -1.1, "kinetic_energy_and_motion": "O 100%"}, {"frequency_cm-1": 230, "symmetry": "Eg", "allowed_in": "Raman", "gruneisen_parameter": 1.77, "slope_cm-1_per_GPa": 2.1, "kinetic_energy_and_motion": "O 60%, Ta 40%"}, {"frequency_cm-1": 237, "symmetry": "A1g", "allowed_in": "Raman", "gruneisen_parameter": 0.76, "slope_cm-1_per_GPa": 0.9, "kinetic_energy_and_motion": "Ta 98%"}, {"frequency_cm-1": 241, "symmetry": "A2u", "allowed_in": "infrared", "gruneisen_parameter": 2.44, "slope_cm-1_per_GPa": 3.0, "kinetic_energy_and_motion": "Mn 89%"}, {"frequency_cm-1": 244, "symmetry": "Eu", "allowed_in": "infrared", "gruneisen_parameter": 2.35, "slope_cm-1_per_GPa": 2.9, "kinetic_energy_and_motion": "Ta 48%, Mn 46%"}, {"frequency_cm-1": 252, "symmetry": "B1u", "allowed_in": "neither Raman nor infrared", "gruneisen_parameter": 1.44, "slope_cm-1_per_GPa": 1.9, "kinetic_energy_and_motion": "Mn 75%, Ta 20%"}, {"frequency_cm-1": 276, "symmetry": "A2u", "allowed_in": "infrared", "gruneisen_parameter": 2.02, "slope_cm-1_per_GPa": 2.9, "kinetic_energy_and_motion": "O 77%, Ta 23%; stretches Ta–O"}, {"frequency_cm-1": 291, "symmetry": "Eu", "allowed_in": "infrared", "gruneisen_parameter": 0.27, "slope_cm-1_per_GPa": 0.4, "kinetic_energy_and_motion": "O 99%"}, {"frequency_cm-1": 296, "symmetry": "B1g", "allowed_in": "Raman", "gruneisen_parameter": 0.23, "slope_cm-1_per_GPa": 0.3, "kinetic_energy_and_motion": "O 100%"}, {"frequency_cm-1": 390, "symmetry": "Eg", "allowed_in": "Raman", "gruneisen_parameter": 1.5, "slope_cm-1_per_GPa": 3.0, "kinetic_energy_and_motion": "O 94%"}, {"frequency_cm-1": 400, "symmetry": "B1u", "allowed_in": "neither Raman nor infrared", "gruneisen_parameter": 1.94, "slope_cm-1_per_GPa": 4.0, "kinetic_energy_and_motion": "O 96%"}, {"frequency_cm-1": 413, "symmetry": "B2u", "allowed_in": "neither Raman nor infrared", "gruneisen_parameter": -0.17, "slope_cm-1_per_GPa": -0.3, "kinetic_energy_and_motion": "O 100%"}, {"frequency_cm-1": 414, "symmetry": "Eu", "allowed_in": "infrared", "gruneisen_parameter": 1.4, "slope_cm-1_per_GPa": 3.0, "kinetic_energy_and_motion": "O 93%"}, {"frequency_cm-1": 433, "symmetry": "A2g", "allowed_in": "neither Raman nor infrared", "gruneisen_parameter": 0.03, "slope_cm-1_per_GPa": 0.1, "kinetic_energy_and_motion": "O 100%"}, {"frequency_cm-1": 444, "symmetry": "A1g", "allowed_in": "Raman", "gruneisen_parameter": 1.41, "slope_cm-1_per_GPa": 3.2, "kinetic_energy_and_motion": "O 99%"}, {"frequency_cm-1": 445, "symmetry": "Eg", "allowed_in": "Raman", "gruneisen_parameter": 1.38, "slope_cm-1_per_GPa": 3.2, "kinetic_energy_and_motion": "O 100%; stretches Ta–O"}, {"frequency_cm-1": 500, "symmetry": "Eu", "allowed_in": "infrared", "gruneisen_parameter": 1.84, "slope_cm-1_per_GPa": 4.7, "kinetic_energy_and_motion": "O 94%; stretches Ta–O"}, {"frequency_cm-1": 505, "symmetry": "B2g", "allowed_in": "Raman", "gruneisen_parameter": 1.22, "slope_cm-1_per_GPa": 3.2, "kinetic_energy_and_motion": "O 92%"}, {"frequency_cm-1": 532, "symmetry": "A2u", "allowed_in": "infrared", "gruneisen_parameter": 1.39, "slope_cm-1_per_GPa": 3.8, "kinetic_energy_and_motion": "O 100%; stretches Ta–O"}, {"frequency_cm-1": 555, "symmetry": "Eu", "allowed_in": "infrared", "gruneisen_parameter": 1.82, "slope_cm-1_per_GPa": 5.2, "kinetic_energy_and_motion": "O 99%; stretches Ta–O"}, {"frequency_cm-1": 563, "symmetry": "Eg", "allowed_in": "Raman", "gruneisen_parameter": 1.38, "slope_cm-1_per_GPa": 4.0, "kinetic_energy_and_motion": "O 100%; stretches Ta–O"}, {"frequency_cm-1": 601, "symmetry": "B1u", "allowed_in": "neither Raman nor infrared", "gruneisen_parameter": 2.26, "slope_cm-1_per_GPa": 7.0, "kinetic_energy_and_motion": "O 100%; stretches Ta–O"}, {"frequency_cm-1": 618, "symmetry": "A1g", "allowed_in": "Raman", "gruneisen_parameter": 2.14, "slope_cm-1_per_GPa": 6.8, "kinetic_energy_and_motion": "O 100%; stretches Ta–O"}, {"frequency_cm-1": 679, "symmetry": "B2g", "allowed_in": "Raman", "gruneisen_parameter": 0.93, "slope_cm-1_per_GPa": 3.2, "kinetic_energy_and_motion": "O 95%; stretches Ta–O"}, {"frequency_cm-1": 681, "symmetry": "A1g", "allowed_in": "Raman", "gruneisen_parameter": 0.98, "slope_cm-1_per_GPa": 3.4, "kinetic_energy_and_motion": "O 99%; stretches Ta–O"}, {"frequency_cm-1": 698, "symmetry": "B1u", "allowed_in": "neither Raman nor infrared", "gruneisen_parameter": 0.58, "slope_cm-1_per_GPa": 2.1, "kinetic_energy_and_motion": "O 94%; stretches Ta–O"}, {"frequency_cm-1": 860, "symmetry": "A2u", "allowed_in": "infrared", "gruneisen_parameter": 0.96, "slope_cm-1_per_GPa": 4.3, "kinetic_energy_and_motion": "O 100%; stretches Ta–O"}, {"frequency_cm-1": 882, "symmetry": "B2g", "allowed_in": "Raman", "gruneisen_parameter": 0.97, "slope_cm-1_per_GPa": 4.4, "kinetic_energy_and_motion": "O 98%; stretches Ta–O"}], "bulk_modulus_GPa": 195, "percent_change_of_axes_for_1_percent_of_volume": {"a": 0.39, "c": 0.23}}, "ground_state": {"method": "r²SCAN+U", "program": "dft", "energy_above_hull_meV_per_atom": 10, "magnetic_order": "antiferromagnetic"}, "notes_on_the_results": {"notes": ["A separate calculation of its harmonic spectrum, by frozen waves, found no imaginary mode at its own wavevectors.", "The remaining notes are on the crystal's structure and ground state.", "The crystal lies 10 meV per atom above another structure of this formula, a measured one (COD 8103683) in space group Pbcn."]}, "run_times": {"this_property": ["r²SCAN+U relaxation in a fixed cell, 6 runs (36 atoms, 90 k-points, spin-polarised): from 47 s (2 steps) to 86 s (5 steps) on 16 vCPUs (AMD EPYC), summing to 6.6 min.", "r²SCAN+U finite-difference Γ-point phonons with their ground state, 3 runs (36 atoms, 32 k-points, spin-polarised): 13 to 22 min each on 16 vCPUs (Intel Xeon), summing to 55 min.", "Together these used 16 vCPU-hours."]}}